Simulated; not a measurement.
{"formula": "Ba2PmMoO6", "space_group": "C2/m", "property": "band gap", "method": {"name": "HSE06, without phonons or spin–orbit coupling", "program": "our DFT code", "known_error": "In our one test on a magnet of a 4d or 5d metal HSE06's gap was about 2 eV wider than the measured one, and in 44 magnetic insulators of 3d metals it missed by 0.7 eV on average."}, "notes": ["Whether the gap is direct is judged in the zone of the magnetic cell, which is twice as large as the crystal's primitive cell and folds its bands.", "Real 4f levels can lie within the gap, and absorb light below it.", "An atomic sphere holds only a third to three quarters of a 4d or 5d ion's spin.", "The remaining notes are on the crystal's structure and ground state.", "Pm is calculated as trivalent, with its 4f electrons held in the core, so their moment and levels are left out. Its PAW file is pslibrary's, regenerated with an added f projector that was set by agreement with VASP.", "The gap in r²SCAN+U may be too narrow, but a U on Mo or W can also open a gap in a crystal that is really a metal.", "r²SCAN+U can choose the wrong magnetic order, or give one to a crystal that really has none.", "A U can give moments to a compound with one d electron that really has none, as it does the metal SrVO₃, and VO₂, whose ions really pair."], "caution": "Some of these results are doubtful; see the notes after them.", "structure": {"cell": {"a": 8.384, "b": 8.661, "c": 5.978, "beta": 134.43}, "sites": [["Ba", "4g", 0, 0.2521, 0], ["Pm", "2c", 0, 0, 0.5], ["Mo", "2d", 0, 0.5, 0.5], ["O", "4h", 0, 0.2666, 0.5], ["O", "4i", 0.235, 0, 0.419], ["O", "4i", 0.3084, 0, 0.0346]], "relaxed_in": "r²SCAN+U (U = 2.7 eV on Mo)", "starting_structure": "a calculated one, made by putting other elements into a structure from the Materials Project or the Crystallography Open Database and relaxing it with the learned potential PET-OMat"}, "values": {"band_gap_eV": 1.25, "gap_type": "indirect", "least_direct_gap_eV": 1.3, "sizes_of_the_largest_moments_within_atomic_spheres_μB": {"Mo": 0.5}}, "ground_state": {"method": "r²SCAN+U", "program": "our DFT code", "energy_above_hull_meV_per_atom": 0, "band_gap_eV": 0.96, "magnetic_order_without_4f_moments": "antiferromagnetic"}, "notes_on_the_results": {"notes": ["HSE06 can hold up moments and open a false gap in a compound of a 4d or 5d metal that is really a metal, as many ruthenates and molybdates are."]}, "run_times": {"this_property": ["Our DFT code, HSE06 single point with band energies, 2 runs (20 atoms, 30 k-points, bands at 5 k-points, spin-polarised): 10 to 13 min each on 16 vCPUs (Intel Xeon).", "Our DFT code, PBEsol+U single point, 2 runs (20 atoms, 8 k-points, spin-polarised): 23 to 35 s each on 4 vCPUs (Intel Xeon).", "Our DFT code, PBEsol+U search for the lowest filling of the orbitals (20 atoms, 8 k-points, spin-polarised, light settings): 2.7 min on 4 vCPUs (Intel Xeon).", "Together these used 6.3 vCPU-hours."]}}